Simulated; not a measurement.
{"formula": "LuAlB4", "space_group": "Pbam", "property": "relaxed structure and formation energy", "method": {"name": "r²SCAN", "program": "dft", "known_error": "On alloys and other crystals with few anions or none in our tests, it missed measured formation enthalpies by 0.05 eV per atom and volumes by 1.5% on average. Its competing phases and elements may have used any of our builds. Put on one zero, their energies agreed within 0.13 meV per atom in nine of ten, but about one magnetic run in fifty ended in another state."}, "notes": ["A learned potential took the relaxation's first steps, and DFT finished it. No distortion of lower symmetry was looked for, except any that an order of spins or orbitals brings, so the crystal may be unstable against one.", "The hull is built from a list of measured and predicted phases of these elements, in the same method. Most of those were relaxed by a learned potential and then loosely by DFT, which in a few left the potential's cell as it was.", "The states at the Fermi level are averaged over about 0.1 eV.", "A label such as B1 counts that element's sites, in the structure's order.", "The formation energy is relative to hcp Lu (ferromagnetic in r²SCAN, unlike the real metal; the moments lower that metal by about 25 meV per Lu atom), fcc Al and α-rhombohedral B."], "structure": {"cell": {"a": 5.883, "b": 11.403, "c": 3.493}, "sites": [["Lu", "4g", 0.1303, 0.1503, 0], ["Al", "4g", 0.1382, 0.4102, 0], ["B", "4h", 0.0253, 0.6935, 0.5], ["B", "4h", 0.1146, 0.5476, 0.5], ["B", "4h", 0.1324, 0.9694, 0.5], ["B", "4h", 0.2084, 0.8126, 0.5]], "relaxed_in": "r²SCAN", "before_relaxation": {"source": "a measured one from the Crystallography Open Database", "space_group": "Pbam", "cell": {"a": 5.905, "b": 11.444, "c": 3.51}, "sites": [["Lu", "4g", 0.1298, 0.1503, 0], ["Al", "4g", 0.1382, 0.41, 0], ["B", "4h", 0.0263, 0.6932, 0.5], ["B", "4h", 0.1138, 0.5478, 0.5], ["B", "4h", 0.1317, 0.9697, 0.5], ["B", "4h", 0.2096, 0.8131, 0.5]]}}, "values": {"formation_energy_eV_per_atom": -0.54, "energy_above_hull_meV_per_atom": 0, "cohesive_energy_eV_per_atom": 5.99, "band_gap_eV": 0.0, "states_at_fermi_level_per_eV_per_atom": 0.12, "unenhanced_sommerfeld_coefficient_mJ_per_K2_per_mol_of_atoms": 0.29, "density_g_per_cm3": 6.95, "volume_Å3_per_atom": 9.76, "magnetic_order": "none", "dimensions_of_bonding": 3, "is_polar": false, "nearest_neighbours_Å": {"B–B": 1.71, "Al–B": 2.26, "Lu–B": 2.58}, "neighbours": {"Lu": "14 B at 2.58 to 2.72 Å, 4 Al at 2.96 to 3.07 Å and 2 Lu at 3.49 Å", "Al": "10 B at 2.26 to 2.35 Å, 1 Al at 2.61 Å and 4 Lu at 2.96 to 3.07 Å", "B1": "3 B (1 at 1.73, 1 at 1.74 and 1 at 1.87 Å), 2 Al at 2.32 Å and 4 Lu (2 at 2.66 and 2 at 2.72 Å)", "B2": "3 B (1 at 1.73 and 2 at 1.74 Å), 4 Al (2 at 2.34 and 2 at 2.35 Å) and 2 Lu at 2.58 Å", "B3": "3 B (1 at 1.71, 1 at 1.74 and 1 at 1.84 Å), 2 Al at 2.31 Å and 4 Lu at 2.70 Å", "B4": "3 B (1 at 1.73, 1 at 1.84 and 1 at 1.87 Å), 2 Al at 2.26 Å and 4 Lu (2 at 2.68 and 2 at 2.72 Å)"}, "lowest_mixture_of_other_formulas": [{"formula": "LuB4", "space_group": "P4/mbm", "share_of_atoms": 0.833, "formation_energy_eV_per_atom": -0.597, "structure_is_from": "the Materials Project"}, {"formula": "Al", "share_of_atoms": 0.167}], "energy_above_that_mixture_meV_per_atom": -42}, "measured": ["Measured at 299 K: a = 5.905 Å, b = 11.444 Å and c = 3.510 Å (Macaluso et al., Chemistry of Materials, 2007; COD 4002011). The relaxed volume is 1.2% smaller. In the measured cell, the relaxed fractional coordinates put every atom within 0.01 Å of its measured place.", "Measured: volume 9.88 Å³/atom (299 K, diffraction).", "Measured: volume 9.80 Å³/atom (diffraction)."], "notes_on_the_results": {"notes": ["Another structure of this formula, a measured one (COD 4002010) in space group Cmmm, lies 3 meV per atom above the crystal, which counts as a tie, and has nearly the same volume.", "The relaxed crystal is itself among the listed phases, one from the Materials Project, and the Materials Project or the COD lists a sample in its space group.", "No moments survive from a start with parallel spins."]}, "run_times": {"relaxation_and_ground_state": ["r²SCAN single point, 2 runs (24 atoms): 17 s (150 k-points, light settings) and 25 s (48 k-points, spin-polarised) on 4 vCPUs (AMD EPYC).", "r²SCAN single point, 2 runs (24 atoms): 12 s (150 k-points, spin-polarised, light settings) and 15 s (360 k-points) on 16 vCPUs (AMD EPYC).", "r²SCAN relaxation, 2 runs (24 atoms): 16 s (180 k-points, 7 steps) and 21 s (360 k-points, 5 steps) on 16 vCPUs (AMD EPYC).", "r²SCAN single point with band energies (24 atoms, 210 k-points, bands at 179 k-points): 14 s on 16 vCPUs (AMD EPYC).", "Together these used 24 vCPU-minutes."]}}